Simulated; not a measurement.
{"formula": "BeO", "space_group": "P6_3mc", "property": "orbital make-up of the electronic states", "method": {"name": "r²SCAN, with Löwdin's projections of the states", "program": "our DFT code", "known_error": "In our tests on 61 crystals, our DFT code and VASP agreed within 0.05 eV on a centre and 1 point on a share nine times in ten, but another choice of orbitals often changes a share by 10 to 60% of itself, and typically moves a centre by 0.1 eV, or by 0.3 for an early metal's d and 0.7 for a metal's p."}, "notes": ["Our DFT code projects the states on free atoms' orbitals, made orthogonal by Löwdin's method, and our own script averages over energy, so counts and shares are approximate.", "A shell's centre is the mean energy of the middle 80% of its filled states, over all its element's atoms, and its marks are the means around their 10% and 90% points. Its count includes its share of the bonds, so a formally empty shell has one too.", "What a shell has below the lowest energy that is counted, as in the 2s bands of N, O and F, is left out, so its count can be short.", "Energies are from the valence-band top, and states are counted down to −12 eV. A shell may have gaps between its marks, so its centre is a mean and needn't be a level. Weight in a distant band can pull a mark far out, and the centre too.", "The shares of the highest filled and the lowest empty state are means over any states that are degenerate with them. Those within 0.3 eV can differ, since a flatter band nearby can outweigh that state.", "The remaining notes are on the crystal's structure and ground state.", "The gap in r²SCAN is typically 20 to 30% too narrow, by our tests."], "caution": "Some of these results are doubtful; see the notes after them.", "values": {"filled_shells": {"O 2p": {"electrons_per_atom": 5.0, "centre_eV": -2.57, "lower_mark_eV": -5.1, "upper_mark_eV": -0.9}}, "shares_within_0.3_eV_of_the_valence_band_top_percent": {"O 2p": 97, "the rest": 3}, "shares_within_0.3_eV_of_the_conduction_band_bottom_percent": {"O 2p": 2, "the rest": 98}, "shares_of_the_highest_filled_state_percent": {"O 2p": 97, "the rest": 3}, "shares_of_the_lowest_empty_state_percent": {"the rest": 100}}, "structure": {"cell": {"a": 2.69, "c": 4.37}, "sites": [["Be", "2b", "1/3", "2/3", 0], ["O", "2b", "1/3", "2/3", 0.3777]], "relaxed_in": "r²SCAN", "starting_structure": "a measured one from the Crystallography Open Database"}, "ground_state": {"method": "r²SCAN", "program": "our DFT code", "energy_above_hull_meV_per_atom": 0, "magnetic_order": "none"}, "notes_on_the_results": {"notes": ["The rest of the states lies in shells that aren't named, such as most elements' outer s, or in no orbital, as between the atoms. At the conduction-band bottom it is so large that the named shells are a poor description."]}, "run_times": {"this_property": ["Our DFT code, r²SCAN single point with density of states (4 atoms, 726 k-points, 7,488-point k-mesh for the density of states): 5 s on 4 vCPUs (Intel Xeon)."]}}